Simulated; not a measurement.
{"formula": "MgZr2Pd2", "space_group": "P4/mbm", "property": "electric field gradients and quadrupole couplings", "method": {"name": "r²SCAN", "program": "our DFT code", "known_error": "In our tests on 74 crystals, 83 quadrupole couplings of various elements lay typically 10% from the measured ones, and within 25% four times in five, though small ones can be far off."}, "notes": ["The gradients are for atoms at rest. Vzz is the tensor's principal value of largest size. A coupling is the size of eQVzz/h, for the isotope's tabulated quadrupole moment Q (Stone, IAEA, INDC(NDS)-0833, 2021).", "The gradient at Pd is what is left of large parts that cancel. In our repeats of gradients over 0.3 × 10²¹ V/m² that passed our other checks, our DFT code's and VASP's sizes differed by over a quarter at 3 of 36 sites of Pd and 12 of 55 of Pt."], "caution": "Some of these results are doubtful; see the notes after them.", "structure": {"cell": {"a": 7.61, "c": 3.341}, "sites": [["Mg", "2a", 0, 0, 0], ["Zr", "4h", 0.1689, 0.6689, 0.5], ["Pd", "4g", 0.3703, 0.8703, 0]], "relaxed_in": "r²SCAN", "starting_structure": "a calculated one from the Alexandria database"}, "values": {"sites": {"Mg": {"Vzz_1e21_V_per_m2": 1.08, "asymmetry": 0.0, "Vzz_axis": "along c (towards a neighbouring Mg)", "isotope": "25Mg", "quadrupole_coupling_size_MHz": 5.19, "highest_NQR_line_MHz": 1.56}, "Zr": {"Vzz_1e21_V_per_m2": -5.41, "asymmetry": 0.24, "isotope": "91Zr", "quadrupole_coupling_size_MHz": 23.0, "highest_NQR_line_MHz": 6.83}, "Pd": {"Vzz_1e21_V_per_m2": 10.1, "asymmetry": 0.05, "isotope": "105Pd", "quadrupole_coupling_size_MHz": 161, "highest_NQR_line_MHz": 48.4}}}, "ground_state": {"method": "r²SCAN", "program": "our DFT code", "energy_above_hull_meV_per_atom": 0, "magnetic_order": "none"}, "notes_on_the_results": {"notes": ["At Zr and Pd, a coarser mesh of k-points may change the gradient by up to a quarter, or by 0.04 × 10²¹ V/m² where it is small."]}, "run_times": {"this_property": ["Our DFT code, r²SCAN single point with electric field gradients (10 atoms, 2,106 k-points): 33 s on 16 vCPUs (Intel Xeon).", "Our DFT code, r²SCAN single point with electric field gradients (10 atoms, 980 k-points): 45 s on 4 vCPUs (Intel Xeon).", "Together these used 12 vCPU-minutes."]}}